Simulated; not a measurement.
{"formula": "CrTi5N6", "space_group": "C2/m", "property": "relaxed structure and formation energy", "method": {"name": "r²SCAN", "program": "dft", "known_error": "On magnetic metals in our tests, it missed measured formation enthalpies by 0.08 eV per atom and volumes by 2% on average. Its competing phases and elements may have used any of our builds. Put on one zero, their energies agreed within 0.13 meV per atom in nine of ten, but about one magnetic run in fifty ended in another state."}, "notes": ["A learned potential took the relaxation's first steps, and DFT finished it. No distortion of lower symmetry was looked for, except any that an order of spins or orbitals brings, so the crystal may be unstable against one.", "The hull is built from a list of measured and predicted phases of these elements, in the same method. Most of those were relaxed by a learned potential and then loosely by DFT, which in a few left the potential's cell as it was.", "In our tests the cohesive energies of 22 transition metals missed by 0.4 eV per atom on average, and a compound carries its elements' errors in proportion.", "The states at the Fermi level are averaged over about 0.1 eV.", "A label such as Ti1 counts that element's sites, in the structure's order.", "Our list of phases has no other structure of this formula, so none was compared.", "r²SCAN can give a metal moments that are too large, or that the real one lacks, and can choose the wrong order."], "structure": {"cell": {"a": 5.167, "b": 8.958, "c": 5.165, "beta": 109.56}, "sites": [["Cr", "2a", 0, 0, 0], ["Ti", "2d", 0, 0.5, 0.5], ["Ti", "4g", 0, 0.3336, 0], ["Ti", "4h", 0, 0.1625, 0.5], ["N", "4i", 0.2457, 0, 0.7545], ["N", "8j", 0.247, 0.1643, 0.2491]], "relaxed_in": "r²SCAN", "before_relaxation": {"source": "a calculated one from the Alexandria database", "space_group": "C2/m", "cell": {"a": 5.189, "b": 8.994, "c": 5.183, "beta": 109.65}, "sites": [["Cr", "2a", 0, 0, 0], ["Ti", "2d", 0, 0.5, 0.5], ["Ti", "4g", 0, 0.333, 0], ["Ti", "4h", 0, 0.1631, 0.5], ["N", "4i", 0.2465, 0, 0.7534], ["N", "8j", 0.2476, 0.1648, 0.2488]]}}, "values": {"formation_energy_eV_per_atom": -1.737, "energy_above_hull_meV_per_atom": 26, "cohesive_energy_eV_per_atom": 6.37, "band_gap_eV": 0.0, "states_at_fermi_level_per_eV_per_atom": 0.32, "unenhanced_sommerfeld_coefficient_mJ_per_K2_per_mol_of_atoms": 0.75, "density_g_per_cm3": 5.53, "volume_Å3_per_atom": 9.39, "magnetic_order": "antiferromagnetic", "kind_of_order_is_decided_in_this_method": true, "net_moment_μB_per_formula_unit": 0.0, "dimensions_of_bonding": 3, "is_polar": false, "nearest_neighbours_Å": {"Cr–N": 2.07, "Ti–N": 2.08}, "neighbours": {"Cr": "6 N (2 at 2.07 and 4 at 2.09 Å) and 12 Ti (4 at 2.96, 6 at 2.98 and 2 at 2.99 Å) [CrN₆ octahedron]", "Ti1": "6 N (4 at 2.10 and 2 at 2.15 Å), 10 Ti (4 at 2.97, 4 at 2.98 and 2 at 3.02 Å) and 2 Cr at 2.98 Å [TiN₆ octahedron]", "Ti2": "6 N (2 at 2.11 and 4 at 2.12 Å), 9 Ti (5 at 2.98, 2 at 2.99 and 2 at 3.00 Å) and 3 Cr (2 at 2.98 and 1 at 2.99 Å) [TiN₆ octahedron]", "Ti3": "6 N (2 at 2.08, 2 at 2.10 and 2 at 2.16 Å), 10 Ti at 2.91 to 3.02 Å and 2 Cr at 2.96 Å [TiN₆ octahedron]", "N1": "1 Cr at 2.07 Å and 5 Ti (2 at 2.08, 2 at 2.11 and 1 at 2.15 Å)", "N2": "1 Cr at 2.09 Å and 5 Ti (2 at 2.10, 2 at 2.12 and 1 at 2.16 Å)"}, "lowest_mixture_of_other_formulas": [{"formula": "TiN", "space_group": "Fm-3m", "share_of_atoms": 0.833, "formation_energy_eV_per_atom": -1.943, "structure_is_from": "the Materials Project"}, {"formula": "CrN", "space_group": "Fm-3m", "share_of_atoms": 0.167, "formation_energy_eV_per_atom": -0.862, "structure_is_from": "the Materials Project"}], "energy_above_that_mixture_meV_per_atom": 26}, "notes_on_the_results": {"notes": ["Through its 6 N, Cr shares edges with 12 Ti, and corners with 6 Ti. Through their 6 N, Ti1 and Ti3 each share edges with 2 Cr and 10 Ti, and corners with 2 Cr and 4 Ti (Ti–N–Ti 178 to 179°). Through its 6 N, Ti2 shares edges with 3 Cr and 9 Ti, and corners with 6 Ti (Ti–N–Ti 178 to 179°).", "The formation energy is relative to antiferromagnetic bcc Cr, ω-Ti (lower in r²SCAN than its usual form) and N₂ molecules.", "The relaxed crystal is itself among the listed phases, one from Alexandria."]}, "run_times": {"relaxation_and_ground_state": ["The learned potential PET-OMat, first guess at the structure, which DFT may not use (12 atoms): 9 s on 4 vCPUs (AMD EPYC).", "r²SCAN single point, 2 runs (12 atoms): 13 s (100 k-points, spin-polarised) and 17 s (448 k-points, light settings) on 4 vCPUs (AMD EPYC).", "r²SCAN single point, 9 runs (spin-polarised): from 8 s (12 atoms, 448 k-points, light settings) to 53 s (24 atoms, 448 k-points) on 16 vCPUs, summing to 4.1 min.", "r²SCAN relaxation, 3 runs (spin-polarised): from 24 s (12 atoms, 360 k-points, 7 steps) to 48 s (24 atoms, 196 k-points, 5 steps) on 16 vCPUs (AMD EPYC), summing to 1.7 min.", "r²SCAN single point with band energies (24 atoms, 448 k-points, bands at 298 k-points, spin-polarised): 82 s on 16 vCPUs (AMD EPYC).", "Together these used 2.0 vCPU-hours."]}}